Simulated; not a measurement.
{"material": "amorphous Ta₇₃Hf₁₉La₈ oxide", "nominal_atomic_percent": {"Hf": 5.71, "La": 2.41, "O": 69.92, "Ta": 21.95}, "how_its_cells_were_made": "The learned potential PET-MAD-S 1.6 cooled 6 melts of about 99 atoms (starting temperature 4100 to 4400 K) at 90 to 97 K/ps, with its pressure corrected to DFT's, to 45% of their starting temperature, and then to 300 K in a few ps. VASP, in r²SCAN+rVV10 without spin, then relaxed each glass's atoms and volume at 0 K. Springs kept the hot anions from pairing. So fast a quench leaves more disorder than a real glass has, and the composition may really crystallise or unmix.", "cell": "Number 4 of 6. One cell's values scatter about the glass's.", "atoms_in_the_cell": {"Hf": 6, "La": 2, "O": 70, "Ta": 22}, "structure": {"method": "A learned potential's quench, last relaxed in r²SCAN+rVV10 by our DFT code.", "cubic_cell_side_angstrom": 11.402, "positions_angstrom": {"Hf": [[10.5, 0.86, 1.55], [5.67, 5.44, 5.45], [1.74, 1.08, 3.77], [3.76, 8.38, 5.13], [6.24, 9.85, 9.95], [10.59, 1.4, 5.38]], "La": [[4.74, 3.8, 9.84], [4.53, 3.27, 2.54]], "O": [[7.65, 7.02, 6.0], [0.49, 5.49, 3.55], [7.27, 4.2, 5.97], [7.71, 8.76, 3.99], [0.03, 9.16, 8.31], [8.38, 8.34, 1.38], [5.93, 9.03, 0.43], [1.87, 8.83, 5.95], [8.51, 4.88, 8.13], [0.31, 4.47, 7.69], [3.02, 3.78, 7.88], [3.68, 1.63, 4.35], [6.06, 2.77, 0.49], [9.23, 0.13, 4.38], [2.64, 7.61, 3.7], [1.48, 1.99, 5.61], [10.68, 3.14, 1.26], [8.71, 1.22, 0.84], [0.5, 3.39, 10.25], [5.57, 5.79, 10.84], [6.14, 0.39, 4.75], [1.25, 6.7, 9.04], [3.6, 5.96, 9.06], [3.94, 10.51, 5.47], [2.02, 4.54, 5.77], [5.88, 5.85, 7.55], [4.34, 8.87, 7.26], [10.36, 0.15, 7.1], [3.38, 5.14, 2.81], [9.36, 7.55, 8.17], [5.1, 9.45, 3.4], [9.9, 6.13, 5.41], [3.97, 1.41, 7.1], [7.25, 2.19, 2.98], [8.12, 10.1, 9.22], [8.6, 2.27, 5.59], [5.81, 7.1, 1.95], [9.49, 2.66, 8.54], [2.73, 10.94, 3.06], [11.13, 1.46, 3.37], [6.64, 7.87, 8.77], [0.59, 11.18, 5.13], [0.82, 6.55, 6.53], [2.03, 10.87, 7.72], [10.37, 9.01, 5.89], [4.55, 8.32, 9.96], [7.8, 9.98, 6.22], [6.44, 4.68, 3.69], [10.3, 5.77, 9.84], [10.06, 7.88, 3.36], [6.45, 0.07, 11.07], [7.65, 0.99, 7.62], [3.16, 7.01, 0.81], [6.37, 3.09, 8.38], [2.06, 2.56, 2.41], [7.23, 10.72, 2.41], [9.3, 4.31, 3.32], [10.81, 3.42, 5.51], [10.54, 10.23, 1.64], [10.63, 8.36, 10.9], [3.15, 3.15, 0.03], [5.02, 10.86, 8.81], [5.09, 0.84, 2.1], [3.52, 6.63, 6.68], [4.46, 3.87, 5.3], [5.28, 7.21, 4.83], [1.12, 4.9, 1.2], [0.7, 7.67, 1.72], [9.91, 6.2, 1.18], [0.74, 1.16, 0.51]], "Ta": [[3.83, 10.94, 7.35], [7.8, 6.62, 7.79], [7.6, 10.75, 4.35], [4.9, 7.26, 0.25], [10.41, 8.36, 1.44], [2.14, 6.43, 2.36], [10.69, 4.85, 2.04], [1.4, 2.97, 0.61], [10.99, 7.58, 9.26], [10.63, 4.1, 9.12], [8.64, 10.89, 7.62], [7.91, 3.01, 7.45], [9.27, 7.85, 5.0], [2.14, 5.63, 7.65], [4.51, 11.26, 3.61], [6.83, 1.19, 1.09], [3.1, 2.87, 6.14], [6.78, 8.71, 2.2], [0.62, 9.92, 6.6], [4.72, 7.29, 8.28], [0.16, 5.12, 5.44], [7.87, 3.48, 4.14]]}}, "density": {"method": "The volume that VASP's r²SCAN+rVV10 gave after the learned potential's quench.", "known_error": "It was 4% from the measured density (root mean square) in 45 oxide glasses and dense films.", "g_per_cm3": 7.23}, "thermal_conductivity": {"method": "Calculated by the harmonic theory of Allen and Feldman, in r²SCAN+rVV10 without spin, by our plane-wave PAW DFT code. That relaxed the cell's atoms again at its volume, to 0.003 eV/Å, and found its force constants by perturbation theory, at 500 eV and Γ. They were interpolated to 4×4×4 wavevectors, with the long-ranged forces of the Born charges. A mode's diffusivity sums its couplings to the others by the heat flux, and we gave that sum's delta function a Gaussian's standard deviation of 1 meV, which is four spacings of the lower half of the modes. The modes have Bose–Einstein statistics, and the structure is frozen at every temperature. Anharmonicity, the long free paths of sound waves, any electrons' heat and a film's interfaces are left out.", "known_error": "It usually reads low, and it failed its check on films. For about 55 bulk oxide glasses at room temperature, it gave a median 0.8 of the measured value, and 0.65 to 1.1 for eight in ten. About a quarter of those were measured as diffusivities, which we multiplied by our own heat capacities. For 19 oxide and nitride films the median was 0.8 too, but that range was 0.5 to 1.6, and it predicted the changes between one laboratory's films no better than assuming none. In–Zn and In–Ga–Zn oxides read 0.45 to 0.75, and no oxide of Hf or Zr could be checked. Other temperatures are nearly unchecked, and the cold values can be much lower still, as Si₃N₄'s was at 100 K.", "cautions": ["Some of these results are doubtful; see the notes after them."], "at_300_k_w_per_m_k": 0.632, "along_x_y_and_z_at_300_k_w_per_m_k": [0.65, 0.645, 0.6], "by_temperature_w_per_m_k": {"100 K": 0.35, "150 K": 0.458, "200 K": 0.534, "250 K": 0.59, "300 K": 0.632, "400 K": 0.687, "500 K": 0.719, "600 K": 0.74}, "notes_on_the_results": {"cautions": ["In this cell, some interpolated modes away from Γ are imaginary, and are left out."]}}, "dielectric_response": {"method": "Perturbation theory in r²SCAN+rVV10 by our DFT code, on a shifted 2×2×2 mesh, with the ions' part from the harmonic modes at Γ. One soft mode can dominate that part in a cell.", "known_error": "These weren't themselves checked against measurements. In 356 oxide cells both constants were a median 2% above those of a method in VASP, whose static constant erred by about 25% against measured oxides. That one was 1.6 to 1.8 times too high for five of nine films with much La or Zr, and only 0.4 to 0.6 of the four highest measured constants, those of Nb₂O₅, SrTa₂O₆, LaLuO₃ and a bismuth borate.", "electronic_dielectric_constant": 3.94, "static_dielectric_constant": 17.5, "mean_born_charges_e": {"Hf": 5.24, "La": 4.55, "O": -2.39, "Ta": 5.76}}, "run_times": ["r²SCAN+rVV10 relaxation, perturbation theory with a field and Allen–Feldman sums in our DFT code (100 atoms): 769 s on 16 vCPUs (AMD EPYC)."]}